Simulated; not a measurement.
{"formula": "NaTl2Al3F12", "space_group": "R-3m", "property": "band gap under pressure", "method": {"name": "r²SCAN, from cells of slightly less and more volume with the shape and atoms relaxed, at 0 K", "program": "dft", "known_error": "In our tests of r²SCAN on nine mostly stiff crystals without moments, the gap's dE/d ln V was on average 1.0 eV from the measured one and its dE/dP 7 meV per GPa, though a soft crystal's error per GPa can be many times that."}, "notes": ["The slopes leave out spin–orbit coupling, which can change them.", "The remaining notes are on the crystal's structure and ground state.", "Without spin–orbit coupling, the gap in r²SCAN of a halide of Tl or Pb is typically about 10% too narrow.", "With spin–orbit coupling a gap in r²SCAN is usually too narrow, so it needn't be nearer the real one than the gap without."], "caution": "Some of these results are doubtful; see the notes after them.", "structure": {"cell": {"a": 7.006, "c": 17.501}, "sites": [["Na", "3a", 0, 0, 0], ["Tl", "6c", 0, 0, 0.3675], ["Al", "9d", 0.5, 0, 0.5], ["F", "18h", 0.124, 0.876, 0.1668], ["F", "18h", 0.1658, 0.8342, 0.9345]], "relaxed_in": "r²SCAN", "starting_structure": "a calculated one from the Alexandria database"}, "values": {"gap_slope_with_pressure_meV_per_GPa": null, "gap_slope_with_log_volume_eV": null, "least_direct_gap_slope_with_log_volume_eV": null, "hydrostatic_bulk_modulus_GPa": 43.2}, "ground_state": {"method": "r²SCAN", "program": "dft", "energy_above_hull_meV_per_atom": 0, "band_gap_eV": 6.2, "band_gap_with_spin_orbit_eV": 5.83, "magnetic_order": "none"}, "notes_on_the_results": {"notes": ["With 2% less and more volume (steps of 0.02 in ln V), and the shape and atoms relaxed, the pressure changes by +0.91 and −0.82 GPa, which is a bulk modulus of 43.2 GPa. Each 1% of volume changes a by 0.17% and c by 0.66%.", "The r²SCAN gap changes by +35 meV when squeezed and by −54 meV when stretched. Those make no single slope. The squeezed side alone gives a dE/d ln V of −1.75 eV and the stretched side −2.70, and neither counts as a result.", "The least direct gap changes by +27 meV when squeezed and by −44 meV when stretched. Those make no single slope. The squeezed side alone gives a dE/d ln V of −1.36 eV and the stretched side −2.18, and neither counts as a result.", "Its elastic constants didn't settle whether the structure is mechanically stable, and these results are for it with its symmetry kept."]}, "run_times": {"this_property": ["r²SCAN relaxation in a fixed cell, 5 runs (18 atoms, 196 k-points): from 7 s to 16 s (both of those: 4 steps) on 16 vCPUs, summing to 58 s.", "r²SCAN single point with band energies, 3 runs (18 atoms, 50 k-points): from 9 s to 13 s (both of those: bands at 17 k-points) on 4 vCPUs (Intel Xeon), summing to 33 s.", "Together these used 18 vCPU-minutes."]}}